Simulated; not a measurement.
{"formula": "AcNpN2I", "space_group": "P2_1/m", "property": "refractive index and optical absorption", "method": {"name": "r²SCAN+rVV10 by independent particles, moved to HSE06's gap, without excitons, local fields, phonons or spin–orbit coupling", "program": "dft", "known_error": "We have no test on magnets, and in our tests on 54 other crystals with direct gaps over 1.2 eV, it missed the refractive index measured below the gap by 3% on average."}, "notes": ["Spin–orbit coupling, which is left out, splits a partly filled f shell, and may change the gap and this spectrum markedly.", "The onsets share the error of HSE06's gap. We have no test on such magnets, and in our tests on four magnetic dioxides of actinides HSE06 missed the measured gap by 0.3 eV on average.", "The remaining notes are on the crystal's structure and ground state.", "A partly filled 5f shell has several states in r²SCAN, and a calculation can end in one that is up to 0.1 eV per atom above the lowest, with another gap and another ranking of the magnetic orders.", "The ground state's moments on neptunium are the spins alone, without the orbital moments that spin–orbit coupling brings. The real moments on neptunium, and their order, may be quite different, or they may vanish.", "r²SCAN puts the filled 5f levels of neptunium too high and the empty ones too low, so the real gap may be much wider than r²SCAN's, as it was by 1.5 to 2 eV in our tests of three dioxides.", "With spin–orbit coupling a gap in r²SCAN+rVV10 is usually too narrow, so it needn't be nearer the real one than the gap without.", "r²SCAN+rVV10 can choose the wrong magnetic order, or give one to a crystal that really has none."], "caution": "Some of these results are doubtful; see the notes after them.", "values": {"refractive_index_at_long_wavelengths": 2.48, "electronic_permittivity": 6.14, "refractive_index_at_589_nm": 2.93, "refractive_index_at_589_nm_by_polarisation": {"at 45° from a": 2.41, "along b": 3.16, "at 29° from c": 3.16}, "birefringence_at_long_wavelengths": 0.298, "birefringence_at_589_nm": 0.746, "abbe_number": null, "onset_of_direct_absorption_at_1_per_μm_eV": 2.29, "onset_above_band_gap_eV": 0.03, "onset_of_direct_absorption_at_10_per_μm_eV": 2.29, "direct_absorption_at_589_nm_per_μm": 0, "efficiency_of_an_ideal_solar_cell_0.5_μm_thick_by_direct_absorption_percent": 16.4}, "structure": {"cell": {"a": 7.577, "b": 4.225, "c": 8.218, "beta": 106.36}, "sites": [["Ac", "2e", 0.1735, 0.25, 0.4237], ["Np", "2e", 0.1291, 0.25, 0.9072], ["N", "2e", 0.9906, 0.25, 0.1076], ["N", "2e", 0.9993, 0.25, 0.642], ["I", "2e", 0.5444, 0.25, 0.2341]], "relaxed_in": "r²SCAN+rVV10", "starting_structure": "a calculated one from the Alexandria database"}, "ground_state": {"method": "r²SCAN+rVV10", "program": "dft", "energy_above_hull_meV_per_atom": 3, "magnetic_order": "antiferromagnetic"}, "notes_on_the_results": {"notes": ["Every transition is moved up by 1.68 eV, which makes the least direct gap 2.29 eV, as in HSE06. The band gap in HSE06 is 2.26 eV, and without phonons nothing is absorbed between the two.", "The transition across r²SCAN+rVV10's least direct gap is weak: its Kane energy 2|p|²/m is 0.06 eV, as a mean over polarisations. No transition at that point up to 3.0 eV higher has a mean Kane energy of 1 eV. But absorption is strong just above that gap, so the transition across the least direct gap doesn't describe the edge.", "Some polarisation reaches 1 per μm at 2.29 eV, and at 2.68 eV all of them do, a spread of 0.40 eV. The first polarisation lies along b and the last at 50° from c, 90° apart.", "Up to 9 eV, the mean ε₂, smoothed by 0.1 eV, has a peak of 6.2 at 2.5 eV.", "The mean index doesn't rise from 656 nm to 486, where it is 2.75 and 2.22, so it has no Abbe number.", "Sunlight (AM1.5G) offers 9.6 mA/cm² above the band gap of 2.26 eV, of which a film 500 nm thick on a mirror, with no reflection at its front, absorbs 9.1. With only the radiative loss of a perfect absorber with that gap, a film's efficiency would be 16.4%. That is as uncertain as the absorption near the edge.", "The shift exceeds the gap that it corrects, so the strength of the absorption near the edge is uncertain. Where that absorption is strong, the index is uncertain too, even at long wavelengths. In a magnet one shift for all transitions is crude, and those within an ion's own shell, which colour many such crystals, are missing. With Np, spin–orbit coupling could lower the edge by anything from almost nothing to about 1.2 eV, and no value from this spectrum is corrected for that. If p, d or f levels of Np and I form a band edge, spin–orbit coupling mixes them, which can brighten a weak or forbidden transition, though not one that parity forbids, and can shrink the spread between polarisations. r²SCAN+rVV10 misplaces the f levels of Np, so the transitions from or to them are unreliable."]}, "run_times": {"this_property": ["HSE06 single point with band energies, 2 runs (20 atoms, 8 k-points, bands at 3 k-points, spin-polarised): 9.5 to 16 min each on 32 vCPUs (Intel Xeon).", "PBEsol+U single point, 2 runs (20 atoms, 6 k-points, spin-polarised): 80 s to 10 min each on 4 vCPUs (Intel Xeon).", "PBEsol+U search for the lowest filling of the orbitals (20 atoms, 6 k-points, spin-polarised, light settings): 11 min on 4 vCPUs (Intel Xeon).", "r²SCAN+rVV10 single point with independent-particle optics, 2 runs (20 atoms, 96 k-points, spin-polarised): 2.9 min (1 k-point for the optics, 126 empty bands) and 60 min (188 empty bands, k·p interpolation between the k-points) on 16 vCPUs (Intel Xeon).", "Together these used 32 vCPU-hours."]}}